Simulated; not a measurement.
{"material": "amorphous Sn₆₉Al₃₁ oxide", "family": "amorphous oxide semiconductors", "design": {"base": "Sn", "second": "Al", "second_percent": 31, "third": null, "third_percent": 0, "fourth": null, "fourth_percent": 0}, "nominal_atomic_percent": {"Al": 10.9, "O": 64.85, "Sn": 24.25}, "method": "One cell of this glass, which learned potentials quenched from the melt and DFT then relaxed. One cell's values scatter about the glass's. Springs kept the hot anions from pairing. So fast a quench leaves more disorder than a real glass has, and the composition may really crystallise or unmix. VASP then calculated the cells in r²SCAN+rVV10 at one k-point, without spin. A cell counts as relaxed if no force is over 0.15 eV/Å. A learned potential proposes how the ions follow a strain or a field, and directions in which it slides are pinned. That can leave one cell's modulus a fifth too high. The moduli are Voigt's averages, an upper bound. Neighbours are counted within 1.32 times the cation's usual distance to its three nearest anions, and their means are over the cations. The mean bond length averages each kind of bond's median. The formation energy is from the elements' crystals and molecules, whose runs had their own cutoff and k-meshes, with no correction. The electrons' responses are plain r²SCAN's. The spectrum is of independent electrons on a finer mesh, with the empty bands raised by HSE06's shift. Tauc's line is fitted where α is 30,000 to 200,000 per cm, and no gap is given where it ends well below the cells' lowest transitions. The index is at 633 nm, from ε∞ in a finite field, with that spectrum's dispersion.", "check_against_measurements": {"summary": "Against measurements on dense films and bulk glasses of oxides and oxynitrides, this method's mean error, and its root-mean-square error in a change, were: density 1% low and 5% (45 cases); Young's modulus 18% low and 21% (29 cases); index 1% high and 3% (34 cases); dielectric constant κ 3% low and 37% (76 cases); Tauc gap 13% low and 23% (31 cases, and 1 with no value). Over amorphous materials of all sorts, they were 1% high and 2% for 50 bond lengths, and 1% high and 13% for 53 coordination numbers. No formation energy or thermal conductivity was compared.", "properties": {"density": {"bar": "met", "least_change_taken_as_resolved": "12%"}, "Young's modulus": {"bar": "missed, with an error in a change of 21% (23% among films), against a bar of 11% and 64% for predicting no change", "least_change_taken_as_resolved": "26%"}, "refractive index": {"bar": "missed, with an error in a change of 4.1% among films, against a bar of 3.5% and 19% for predicting no change", "least_change_taken_as_resolved": "7%"}, "dielectric constant κ": {"bar": "missed, with an error in a change of 37% (45% among films), against a bar of 15% and 90% for predicting no change", "least_change_taken_as_resolved": "57%"}, "mean bond length": {"bar": "missed, with an error in a change of 2.7% among films, against a bar of 2% and 22% for predicting no change", "least_change_taken_as_resolved": "4%"}, "mean coordination number": {"bar": "missed, with an error in a change of 13% (15% among films), against a bar of 10% and 69% for predicting no change", "least_change_taken_as_resolved": "17%"}}}, "atoms_in_the_cell": {"Al": 12, "O": 66, "Sn": 24}, "density_g_per_cm3": 5.767, "youngs_modulus_gpa": 136.883, "mean_coordination": 5.417, "mean_bond_length_angstrom": 1.987, "formation_energy_ev_per_atom": -2.168, "static_dielectric_constant": 12.772, "refractive_index": 1.975, "tauc_gap_ev": 2.66, "bulk_modulus_gpa": 122.14, "shear_modulus_gpa": 52.118, "electronic_dielectric_constant": 3.749, "hse06_gap_between_levels_at_gamma_ev": 2.574, "failures": [], "structure_from_the_learned_potential": {"cubic_cell_side_angstrom": 10.706, "positions_angstrom": {"Al": [[8.741, 3.184, 0.509], [7.117, 9.129, 7.38], [2.478, 8.767, 4.03], [5.916, 6.181, 0.709], [6.673, 4.52, 9.318], [4.715, 10.146, 4.977], [3.449, 0.876, 0.83], [1.663, 1.067, 3.779], [4.324, 1.969, 3.23], [8.368, 9.846, 3.523], [3.899, 3.112, 5.578], [10.696, 9.623, 5.595]], "O": [[7.64, 0.092, 7.47], [0.498, 9.36, 7.273], [1.94, 10.158, 3.012], [3.052, 1.824, 4.62], [8.296, 0.8, 4.373], [0.307, 1.873, 2.934], [6.123, 8.694, 8.836], [9.304, 4.81, 10.504], [10.081, 2.991, 5.34], [4.844, 3.53, 3.867], [9.763, 10.03, 2.514], [2.37, 3.452, 6.577], [1.751, 0.422, 0.479], [5.19, 6.341, 2.462], [7.636, 8.122, 3.459], [6.28, 7.988, 0.791], [9.735, 3.834, 2.029], [7.889, 10.267, 10.514], [0.757, 5.575, 0.979], [4.366, 6.774, 7.795], [9.854, 6.622, 3.364], [9.518, 1.709, 10.547], [1.889, 6.496, 6.095], [7.482, 5.5, 1.826], [1.543, 8.173, 0.695], [1.043, 3.101, 10.597], [6.82, 10.131, 2.528], [9.053, 9.157, 5.194], [2.387, 7.125, 3.251], [7.212, 7.575, 6.571], [6.87, 6.228, 9.868], [3.549, 2.046, 10.131], [4.372, 10.05, 0.42], [7.786, 2.198, 1.753], [7.284, 4.962, 7.59], [9.382, 7.64, 0.368], [3.112, 9.687, 5.594], [5.392, 0.904, 4.272], [2.726, 1.987, 2.228], [10.472, 3.864, 7.826], [0.756, 0.564, 5.369], [2.432, 4.866, 9.159], [5.621, 4.441, 0.382], [7.79, 2.465, 6.993], [10.605, 9.951, 10.125], [4.09, 6.881, 0.05], [3.01, 4.585, 1.387], [0.393, 6.505, 8.626], [5.03, 3.787, 8.705], [4.207, 10.446, 8.228], [1.925, 1.192, 8.059], [10.118, 1.248, 8.066], [6.239, 1.184, 9.662], [7.719, 3.178, 9.713], [7.75, 3.644, 4.365], [9.662, 5.861, 5.826], [6.11, 9.83, 5.937], [1.358, 4.492, 3.716], [8.756, 8.511, 8.428], [4.446, 4.767, 6.103], [2.419, 8.62, 8.863], [6.69, 5.981, 4.843], [0.861, 8.393, 4.71], [5.004, 1.971, 6.572], [4.981, 1.485, 1.649], [4.333, 8.981, 3.683]], "Sn": [[0.367, 4.799, 9.581], [4.72, 1.679, 8.525], [9.127, 2.439, 3.48], [6.638, 0.634, 0.951], [2.537, 6.596, 1.348], [0.022, 8.338, 9.012], [0.842, 6.248, 4.465], [8.814, 4.12, 6.486], [2.905, 5.402, 7.283], [5.85, 8.313, 2.66], [6.852, 1.117, 5.803], [0.588, 1.206, 9.757], [3.835, 4.021, 10.37], [2.417, 10.0, 7.43], [5.884, 6.08, 6.717], [8.44, 7.18, 4.983], [4.281, 8.683, 9.659], [7.71, 8.235, 10.106], [0.673, 2.253, 6.713], [0.588, 9.716, 1.407], [6.327, 4.752, 3.331], [8.216, 1.324, 8.92], [1.227, 3.54, 1.978], [9.452, 5.969, 1.494]]}}, "structure_relaxed_by_dft": {"cubic_cell_side_angstrom": 10.678, "positions_angstrom": {"Al": [[8.728, 3.177, 0.505], [7.122, 9.104, 7.352], [2.468, 8.734, 4.032], [5.902, 6.16, 0.698], [6.664, 4.496, 9.289], [4.699, 10.103, 4.973], [3.446, 0.858, 0.835], [1.652, 1.058, 3.767], [4.301, 1.96, 3.227], [8.337, 9.821, 3.51], [3.879, 3.132, 5.562], [10.647, 9.608, 5.574]], "O": [[7.66, 0.086, 7.429], [0.483, 9.344, 7.248], [1.939, 10.123, 3.013], [3.023, 1.827, 4.628], [8.261, 0.797, 4.356], [0.299, 1.863, 2.92], [6.121, 8.684, 8.805], [9.278, 4.801, 10.469], [10.046, 2.983, 5.321], [4.803, 3.529, 3.866], [9.739, 10.007, 2.51], [2.361, 3.463, 6.576], [1.756, 0.409, 0.48], [5.151, 6.335, 2.44], [7.592, 8.107, 3.44], [6.267, 7.963, 0.767], [9.704, 3.834, 2.028], [7.882, 10.25, 10.464], [0.77, 5.562, 0.977], [4.348, 6.801, 7.79], [9.822, 6.613, 3.351], [9.514, 1.705, 10.532], [1.894, 6.505, 6.085], [7.454, 5.511, 1.826], [1.576, 8.142, 0.724], [1.054, 3.093, 10.573], [6.804, 10.117, 2.501], [9.008, 9.134, 5.176], [2.386, 7.088, 3.272], [7.203, 7.55, 6.551], [6.853, 6.204, 9.827], [3.536, 2.035, 10.113], [4.359, 9.993, 0.429], [7.762, 2.206, 1.744], [7.26, 4.943, 7.566], [9.379, 7.624, 0.359], [3.1, 9.641, 5.588], [5.363, 0.895, 4.263], [2.715, 1.96, 2.233], [10.449, 3.86, 7.803], [0.74, 0.566, 5.349], [2.435, 4.86, 9.159], [5.621, 4.411, 0.398], [7.767, 2.46, 6.978], [10.589, 9.92, 10.09], [4.085, 6.832, 0.039], [3.018, 4.55, 1.417], [0.418, 6.479, 8.586], [5.008, 3.79, 8.685], [4.192, 10.41, 8.193], [1.944, 1.197, 8.041], [10.108, 1.251, 8.044], [6.206, 1.169, 9.609], [7.703, 3.153, 9.687], [7.707, 3.631, 4.351], [9.638, 5.844, 5.803], [6.093, 9.799, 5.931], [1.345, 4.477, 3.721], [8.747, 8.469, 8.386], [4.426, 4.79, 6.09], [2.393, 8.59, 8.847], [6.656, 5.967, 4.824], [0.84, 8.372, 4.697], [4.994, 1.993, 6.548], [4.97, 1.489, 1.64], [4.316, 8.939, 3.683]], "Sn": [[0.372, 4.785, 9.559], [4.681, 1.675, 8.488], [9.094, 2.434, 3.469], [6.629, 0.652, 0.931], [2.561, 6.56, 1.377], [0.033, 8.309, 8.976], [0.827, 6.232, 4.471], [8.79, 4.111, 6.472], [2.889, 5.413, 7.289], [5.818, 8.314, 2.621], [6.831, 1.118, 5.789], [0.603, 1.205, 9.736], [3.83, 4.004, 10.361], [2.398, 9.971, 7.412], [5.864, 6.081, 6.712], [8.407, 7.156, 4.951], [4.275, 8.633, 9.613], [7.702, 8.213, 10.068], [0.677, 2.255, 6.689], [0.593, 9.68, 1.401], [6.286, 4.744, 3.314], [8.203, 1.302, 8.9], [1.226, 3.524, 1.98], [9.432, 5.953, 1.49]]}}, "run_times": ["melt and quench on the learned potential PET-MAD-S 1.6 (with VASP's single points, to correct its pressure), 6 runs (97 to 102 atoms): 2,251 to 4,999 s each on 16 vCPUs (AMD EPYC).", "r²SCAN+rVV10 relaxation in VASP, 6 runs (97 to 102 atoms): 300 to 954 s each on 16 vCPUs (AMD EPYC, Intel Xeon).", "r²SCAN response to a field in VASP, 4 runs (97 to 102 atoms): 1,038 to 2,095 s each on 16 vCPUs (AMD EPYC, Intel Xeon).", "r²SCAN+rVV10 force constants in VASP, 4 runs (97 to 102 atoms): 511 to 696 s each on 16 vCPUs (AMD EPYC, Intel Xeon).", "r²SCAN+rVV10 elastic constants in VASP, 6 runs (97 to 102 atoms): 827 to 1,755 s each on 16 vCPUs (AMD EPYC, Intel Xeon).", "HSE06 levels in VASP, 4 runs (97 to 102 atoms): 192 to 371 s each on 16 vCPUs (AMD EPYC, Intel Xeon).", "r²SCAN optical spectrum in VASP, 4 runs (97 to 102 atoms): 1,087 to 1,959 s each on 16 vCPUs (AMD EPYC)."]}